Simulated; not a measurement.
{"formula": "FeAl2O4", "space_group": "Fd-3m", "property": "the elastic constants, and the bulk, shear and Young's moduli", "method": {"name": "small strains, starting from the crystal as relaxed in r²SCAN+D4", "program": "our DFT code", "run_in": "r²SCAN+D4", "as_run": ["Our DFT code strained the relaxed crystal, in r²SCAN+D4."], "in_general": "The cell is strained slightly along each independent direction, its atoms are relaxed, and the elastic constants are read from the stresses, in the ground state's own method and magnetic order. The moduli are Hill's means for a dense polycrystal at 0 K. They say how a perfect crystal gives at first, and nothing of when it yields or breaks. Our DFT code, VASP or ABINIT gives the forces and stresses, and our own scripts fit the constants to them. Outside our DFT code they also relax the atoms, and they correct VASP's stress for its cutoff."}, "notes": ["Our DFT code strained the relaxed crystal, in r²SCAN+D4."], "structure": {"origin_choice": 2, "cell": {"a": 8.114}, "sites": [["Fe", "8a", 0.125, 0.125, 0.125], ["Al", "16d", 0.5, 0.5, 0.5], ["O", "32e", 0.2651, 0.2651, 0.2651]], "relaxed_in": "r²SCAN+D4", "starting_structure": "a calculated one from the Materials Project"}, "values": {"bulk_modulus_in_GPa": 211, "shear_modulus_in_GPa": 84, "Young's_modulus_in_GPa": 222}, "notes_on_the_results": {"notes": ["Elastic constants in GPa (atoms relaxed under strains of about 1%, averaged over magnetic domains): C₁₁ = 280, C₁₂ = 177, C₄₄ = 116.", "A polycrystal, by Hill's mean: bulk modulus 211 GPa, shear modulus 83.7 GPa, Young's modulus 222 GPa, Poisson's ratio 0.33.", "A scan of these strained cells with the program dftd4 found no sharp step in D4."]}, "run_times": {"this_calculation": ["Our DFT code, r²SCAN+D4 relaxation in a fixed cell for the elastic constants, 5 runs (14 atoms, 400 k-points, spin-polarised): from 30 s (1 step) to 4.0 min (6 steps) on 16 vCPUs, summing to 8.0 min.", "Our DFT code, r²SCAN+D4 single point for the elastic constants (14 atoms, 400 k-points, spin-polarised): 55 s on 4 vCPUs (Intel Xeon).", "dftd4, D4 dispersion coefficients under strain (14 atoms): 1 s on 4 vCPUs (AMD EPYC).", "Together these used 2.2 vCPU-hours."]}}